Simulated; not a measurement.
{"formula": "ZnFe(PO4)2", "space_group": "P2_1/m", "property": "electric field gradients and quadrupole couplings", "method": {"name": "r²SCAN+U (U = 2.5 eV on Fe)", "program": "dft", "known_error": "In our tests on 74 crystals, none a known magnet or with a U, 83 quadrupole couplings lay typically 10% from the measured ones, but small ones can be far off, and in four salts with nearly degenerate d orbitals Fe's Mössbauer splittings were mostly 1.6 to 3 times too large."}, "notes": ["The gradients are for atoms at rest. Vzz is the tensor's principal value of largest size. A coupling is the size of eQVzz/h, for the isotope's tabulated quadrupole moment Q (Stone, IAEA, INDC(NDS)-0833, 2021). A site's number counts its element's sites in the structure's order.", "The gradients are those of the magnetic state, whose order, uneven filling of the orbitals or slight distortion can give a site a gradient or an asymmetry that the structure's symmetry forbids. Where it makes a site's atoms differ, the largest is given. An NQR line leaves out the hyperfine field of that order, which would split it.", "The remaining notes are on the crystal's structure and ground state.", "r²SCAN+U can choose the wrong magnetic order, or give one to a crystal that really has none."], "caution": "Some of these results are doubtful; see the notes after them.", "structure": {"cell": {"a": 4.802, "b": 5.834, "c": 9.756, "beta": 90.25}, "sites": [["Zn", "2e", 0.0822, 0.25, 0.2188], ["Fe", "2e", 0.4352, 0.25, 0.7219], ["P", "2e", 0.6031, 0.25, 0.407], ["P", "2e", 0.8819, 0.25, 0.9059], ["O", "2e", 0.1935, 0.25, 0.8772], ["O", "2e", 0.2898, 0.25, 0.3889], ["O", "2e", 0.6672, 0.25, 0.5612], ["O", "2e", 0.8397, 0.25, 0.0596], ["O", "4f", 0.2725, 0.5478, 0.166], ["O", "4f", 0.2548, 0.541, 0.6629]], "relaxed_in": "r²SCAN+U (U = 2.5 eV on Fe)", "starting_structure": "a calculated one from the Alexandria database"}, "values": {"sites": {"Zn": {"Vzz_1e21_V_per_m2": 4.76, "asymmetry": 0.91, "Vzz_axis": "at 88° to its shortest bond (to O)", "isotope": "67Zn", "quadrupole_coupling_size_MHz": 14.1, "highest_NQR_line_MHz": 3.77}, "Fe": {"Vzz_1e21_V_per_m2": 5.4, "asymmetry": 0.59}, "P1": {"Vzz_1e21_V_per_m2": -1.04, "asymmetry": 0.75}, "P2": {"Vzz_1e21_V_per_m2": -1.78, "asymmetry": 0.92}, "O1": {"Vzz_1e21_V_per_m2": 9.28, "asymmetry": 0.58, "isotope": "17O", "quadrupole_coupling_size_MHz": 5.74, "highest_NQR_line_MHz": 1.63}, "O2": {"Vzz_1e21_V_per_m2": -8.5, "asymmetry": 0.96, "isotope": "17O", "quadrupole_coupling_size_MHz": 5.26, "highest_NQR_line_MHz": 1.4}, "O3": {"Vzz_1e21_V_per_m2": -8.96, "asymmetry": 0.97, "isotope": "17O", "quadrupole_coupling_size_MHz": 5.55, "highest_NQR_line_MHz": 1.47}, "O4": {"Vzz_1e21_V_per_m2": 8.63, "asymmetry": 0.94, "isotope": "17O", "quadrupole_coupling_size_MHz": 5.34, "highest_NQR_line_MHz": 1.43}, "O5": {"Vzz_1e21_V_per_m2": -8.56, "asymmetry": 0.56, "isotope": "17O", "quadrupole_coupling_size_MHz": 5.3, "highest_NQR_line_MHz": 1.51}, "O6": {"Vzz_1e21_V_per_m2": 8.42, "asymmetry": 0.82, "isotope": "17O", "quadrupole_coupling_size_MHz": 5.21, "highest_NQR_line_MHz": 1.42}}}, "ground_state": {"method": "r²SCAN+U", "program": "dft", "energy_above_hull_meV_per_atom": 101, "magnetic_order": "ferromagnetic"}, "notes_on_the_results": {"notes": ["At Fe, P1, P2, O1, O2, O3, O4, O5 and O6, a coarser mesh of k-points may change the gradient by up to a quarter, or by 0.04 × 10²¹ V/m² where it is small.", "Where the asymmetry is near 1, Vzz's sign and axis say little.", "The remaining notes are on the crystal's structure and ground state.", "The electrons with a U may settle in several states, and this is the lowest that a search found in this cell.", "The ground state's Fermi level lies about 0.4 eV below a gap of about 2.1 eV, with 2 holes between them for every 24 atoms.", "The crystal comes out as a metal with its U, which suits insulators: a U favours moments, and an order of charges or orbitals that would open a gap can be missed."]}, "run_times": {"this_property": ["r²SCAN+U single point with electric field gradients, 2 runs (24 atoms, spin-polarised): 72 s (336 k-points) and 2.5 min (672 k-points) on 16 vCPUs (AMD EPYC)."]}}